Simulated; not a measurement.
{"formula": "Cu2Mn3V(PO4)6", "space_group": "P1", "property": "orbital make-up of the electronic states", "method": {"name": "r²SCAN+U (U = 3 eV on Cu, 1.7 eV on Mn and 1 eV on V), with Löwdin's projections of the states", "program": "our DFT code", "known_error": "In our tests on eleven compounds of Cr to Ni, VASP's U, which acts on other orbitals than our DFT code's, gave the d states 1 to 9 points more of the valence edge, in one made the lowest empty state another band's, and moved the d states' centre up by up to 0.4 eV and the anion's p down by up to 0.6 in the five where those were compared, while another choice of orbitals often changes a share by 10 to 60% of itself."}, "notes": ["Our DFT code projects the states on free atoms' orbitals, made orthogonal by Löwdin's method, and our own script averages over energy, so counts and shares are approximate.", "A shell's centre is the mean energy of the middle 80% of its filled states, over all its element's atoms, and its marks are the means around their 10% and 90% points. Its count includes its share of the bonds, so a formally empty shell has one too.", "What a shell has below the lowest energy that is counted, as in the 2s bands of N, O and F, is left out, so its count can be short.", "Energies are from the valence-band top, and states are counted down to −12 eV. A shell may have gaps between its marks, so its centre is a mean and needn't be a level. Weight in a distant band can pull a mark far out, and the centre too.", "The U lowers the filled states of the shell that it acts on and raises the empty ones, so these figures depend on its size.", "The shares of the highest filled and the lowest empty state are means over any states that are degenerate with them. Those within 0.3 eV can differ, since a flatter band nearby can outweigh that state.", "The rest of the states lies in shells that aren't named, such as most elements' outer s, or in no orbital, as between the atoms. Most metals' empty p shells aren't projected on, so their neighbours' counts and shares take in part of that weight.", "The remaining notes are on the crystal's structure and ground state.", "In our tests on ten oxides and oxychlorides of divalent Cu, the gap in r²SCAN with a U missed measured ones by 0.4 eV on average, and was from 1.0 too narrow to 0.4 too wide.", "r²SCAN+U can choose the wrong magnetic order, or give one to a crystal that really has none.", "Where Cu is beyond divalent, the gap and the moments can be false: r²SCAN with a U gave both to LaCuO₃, whose films are paramagnetic metals (Wang et al., arXiv:2504.07369, 2025).", "With a U, an order of the d orbitals can distort a crystal far more than it really does."], "caution": "The crystal's structure or ground state is in some doubt; see the notes after the results.", "values": {"filled_shells": {"Cu 3d": {"electrons_per_atom": 9.2, "centre_eV": -4.28, "lower_mark_eV": -6.3, "upper_mark_eV": -2.5}, "Mn 3d": {"electrons_per_atom": 4.8, "centre_eV": -4.13, "lower_mark_eV": -7.1, "upper_mark_eV": -1.2}, "V 3d": {"electrons_per_atom": 2.9, "centre_eV": -3.64, "lower_mark_eV": -7.7, "upper_mark_eV": 0.0}, "P 3p": {"electrons_per_atom": 1.0, "centre_eV": -5.95, "lower_mark_eV": -7.6, "upper_mark_eV": -2.9}, "O 2p": {"electrons_per_atom": 5.0, "centre_eV": -3.79, "lower_mark_eV": -7.6, "upper_mark_eV": -1.2}}, "shares_within_0.3_eV_of_the_valence_band_top_percent": {"O 2p": 44, "V 3d": 29, "Mn 3d": 20, "Cu 3d": 1, "P 3p": 1, "the rest": 5}, "shares_within_0.3_eV_of_the_conduction_band_bottom_percent": {"Cu 3d": 61, "O 2p": 23, "Mn 3d": 8, "P 3p": 1, "V 3d": 1, "the rest": 6}, "shares_of_the_highest_filled_state_percent": {"V 3d": 57, "O 2p": 36, "Mn 3d": 2, "P 3p": 1, "the rest": 3}, "shares_of_the_lowest_empty_state_percent": {"Cu 3d": 72, "O 2p": 18, "Mn 3d": 2, "V 3d": 1, "P 3p": 1, "the rest": 6}}, "structure": {"cell": {"a": 8.095, "b": 8.396, "c": 8.44, "alpha": 116.98, "beta": 92.18, "gamma": 118.42}, "sites": [["Cu", "1a", 0, 0, 0], ["Cu", "1a", 0.4867, 0.9854, 0.4901], ["Mn", "1a", 0.3519, 0.2815, 0.6385], ["Mn", "1a", 0.6264, 0.6962, 0.3357], ["Mn", "1a", 0.8464, 0.2731, 0.1302], ["V", "1a", 0.1295, 0.7011, 0.8423], ["P", "1a", 0.0263, 0.7672, 0.2323], ["P", "1a", 0.2428, 0.505, 0.4543], ["P", "1a", 0.4338, 0.1961, 0.9469], ["P", "1a", 0.5501, 0.785, 0.0279], ["P", "1a", 0.7304, 0.4621, 0.5104], ["P", "1a", 0.9484, 0.2055, 0.7443], ["O", "1a", 0.0166, 0.4371, 0.8195], ["O", "1a", 0.0483, 0.8107, 0.0685], ["O", "1a", 0.0877, 0.3412, 0.2545], ["O", "1a", 0.1029, 0.1629, 0.6789], ["O", "1a", 0.1758, 0.6199, 0.6063], ["O", "1a", 0.2253, 0.0036, 0.9137], ["O", "1a", 0.2259, 0.9156, 0.3872], ["O", "1a", 0.295, 0.3711, 0.49], ["O", "1a", 0.3813, 0.8071, 0.9734], ["O", "1a", 0.4154, 0.6863, 0.4434], ["O", "1a", 0.4364, 0.1737, 0.755], ["O", "1a", 0.4562, 0.3968, 0.0949], ["O", "1a", 0.5324, 0.5882, 0.8767], ["O", "1a", 0.5429, 0.8048, 0.2173], ["O", "1a", 0.5594, 0.2834, 0.5245], ["O", "1a", 0.5938, 0.1605, 0.9928], ["O", "1a", 0.6809, 0.5973, 0.4757], ["O", "1a", 0.7484, 0.0535, 0.5892], ["O", "1a", 0.7581, 0.9817, 0.0654], ["O", "1a", 0.7966, 0.3437, 0.3577], ["O", "1a", 0.8759, 0.8156, 0.3008], ["O", "1a", 0.8891, 0.6224, 0.7077], ["O", "1a", 0.9314, 0.1669, 0.9111], ["O", "1a", 0.9516, 0.5318, 0.1505]], "relaxed_in": "r²SCAN+U (U = 3 eV on Cu, 1.7 eV on Mn and 1 eV on V)", "starting_structure": "a calculated one from the Materials Project"}, "ground_state": {"method": "r²SCAN+U", "program": "our DFT code", "energy_above_hull_meV_per_atom": 61, "magnetic_order": "antiferromagnetic", "kind_of_order_is_decided_in_this_method": false}, "notes_on_the_results": {"notes": ["The remaining notes are on the crystal's structure and ground state.", "The crystal's relaxation began in space group R3 with 36 atoms in the primitive cell, and didn't keep that symmetry.", "The magnetic order is undecided, since the lowest states are too close to rank with confidence.", "The electrons with a U may settle in several states, and this is the lowest that a search found in this cell."]}, "run_times": {"this_property": ["Our DFT code, r²SCAN+U single point with density of states (72 atoms, 48 k-points, 256-point k-mesh for the density of states, spin-polarised): 55 min on 16 vCPUs (AMD EPYC)."]}}